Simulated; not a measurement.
{"formula": "RhPd2Cu", "space_group": "R3m", "property": "band gap", "method": {"name": "HSE06, without phonons or spin–orbit coupling", "program": "dft", "known_error": "In our tests HSE06 closed several narrow gaps, of up to 0.3 eV, and an optical one of 0.75 eV. A zero can also be false where the real crystal has a lower symmetry."}, "notes": ["The remaining notes are on the crystal's structure and ground state.", "r²SCAN can give a metal moments that are too large, or that the real one lacks, and can choose the wrong order."], "caution": "The crystal's structure or ground state is in some doubt; see the notes after the results.", "values": {"band_gap_eV": 0.0}, "structure": {"cell": {"a": 2.719, "c": 26.161}, "sites": [["Rh", "3a", 0, 0, 0], ["Pd", "3a", 0, 0, 0.2467], ["Pd", "3a", 0, 0, 0.4197], ["Cu", "3a", 0, 0, 0.833]], "relaxed_in": "r²SCAN", "starting_structure": "a calculated one from the Alexandria database"}, "ground_state": {"method": "r²SCAN", "program": "dft", "energy_above_hull_meV_per_atom": 92, "band_gap_eV": 0.0, "magnetic_order": "ferromagnetic", "kind_of_order_is_decided_in_this_method": false}, "notes_on_the_results": {"notes": ["Neither spin has a gap at the Fermi level in HSE06.", "The remaining notes are on the crystal's structure and ground state.", "The magnetic order is undecided, since the lowest states are too close to rank with confidence.", "The ground state leaves out spin–orbit coupling, which is strong on Rh, and can change or remove the moments, and with them the order and any gap."]}, "run_times": {"this_property": ["HSE06 single point with band energies (4 atoms, 256 k-points, bands at 7 k-points, spin-polarised): 49 s on 16 vCPUs (Intel Xeon).", "HSE06 single point (4 atoms, 256 k-points, spin-polarised): 26 s on 16 vCPUs (Intel Xeon).", "Together these used 20 vCPU-minutes."]}}